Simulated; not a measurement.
{"formula": "Ag3InZrTe4", "space_group": "P-43m", "property": "spin–orbit splittings at the band edges", "method": {"name": "r²SCAN with spin–orbit coupling", "program": "dft", "known_error": "In our tests on 11 semiconductors with no atom heavier than tellurium, r²SCAN's split-off energies were typically 5% under the measured ones (in Carrier and Wei, arXiv:cond-mat/0403409), while its gaps are usually too narrow, and its spin splittings have had only one test against measurement (Sakano et al., arXiv:1205.3005)."}, "notes": ["The bands, and so the gap, were made self-consistent with spin–orbit coupling, with no atom moved.", "Coordinates of k are in the reciprocal axes of the conventional cell.", "The remaining notes are on the crystal's structure and ground state.", "r²SCAN+rVV10 puts Cu's and Ag's filled d levels too high, so such a compound's gap is typically 0.6 to 1.1 eV too narrow, and can close."], "structure": {"cell": {"a": 6.732}, "sites": [["Ag", "3c", 0, 0.5, 0.5], ["In", "1a", 0, 0, 0], ["Zr", "1b", 0.5, 0.5, 0.5], ["Te", "4e", 0.2652, 0.2652, 0.2652]], "relaxed_in": "r²SCAN+rVV10", "starting_structure": "a calculated one from the Open Quantum Materials Database"}, "values": {"r²SCAN_gap_without_the_coupling_eV": 1.57, "r²SCAN_gap_with_the_coupling_eV": 1.54, "valence_top_at": "near k = (0.5, 0.17, 0)", "conduction_bottom_at": "near k = (0.5, 0.04, 0)", "valence_spin_splitting_meV": 19, "conduction_spin_splitting_meV": 23, "conduction_spin_splitting_coefficient_α_eV_Å": 0.29}, "ground_state": {"method": "r²SCAN+rVV10", "program": "dft", "energy_above_hull_meV_per_atom": 177, "magnetic_order": "none"}, "notes_on_the_results": {"notes": ["Without the coupling, neither edge is a threefold level that lies clear of the other bands, so no split-off energy is given.", "Spins at the valence edge: the band's two branches lie 19 meV apart. The edge lies 0.156 Å⁻¹ from X, where time reversal makes them meet, and 19 meV higher than the band there. The mean of the two branches is higher at the edge too, and without the coupling the edge already lies 0.18 Å⁻¹ from X. So it has been moved by something besides the splitting, and no linear coefficient describes it. Close to X the band's branches part by 2αk, with α of 0.09 eV Å across [1 0 0] and next to nothing along it, which doesn't count as the edge's.", "Spins at the conduction edge: the band's two branches lie 23 meV apart. The edge lies 0.039 Å⁻¹ from X, where time reversal makes them meet, and 5.1 meV lower than the band there. Near X they part by 2αk, with a linear coefficient α of 0.29 eV Å across [1 0 0] and next to nothing along it. The spins turn the opposite way to k as k goes round the point, in Dresselhaus's pattern. Their component along any one axis makes up at most 50% of their squared length, with each direction of k weighted by its splitting squared. The points that are equivalent to it, or nearly, have other axes, and over them all the share is 33%. Rashba's pattern makes up 0% of the spins' squared length, with the same weights."]}, "run_times": {"this_property": ["r²SCAN single point, 2 runs (9 atoms): 7 s (32 k-points) and 10 s (128 k-points) on 4 vCPUs (AMD EPYC).", "r²SCAN single point with band energies, 3 runs (9 atoms, 32 k-points): from 10 s (bands at 13 k-points) to 12 s (bands at 19 k-points) on 4 vCPUs, summing to 33 s.", "r²SCAN+SOC single point with band energies (9 atoms, 32 k-points, with a search for the band edges over many further k-points): 30 s on 16 vCPUs (AMD EPYC).", "Together these used 11 vCPU-minutes."]}}